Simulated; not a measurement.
{"formula": "Cu2CdGeSe4", "space_group": "I-42m", "property": "pair of antisites", "of": {"defect": "Cd and Cu on each other's sites", "charge": 0}, "method": {"name": "r²SCAN supercell, relaxed in a fixed cell", "program": "dft", "known_error": "It wasn't checked against measurement; in seven tests a larger cell changed it by up to 0.34 eV, and may change it by more where the two atoms aren't neighbours or leave their sites."}, "notes": ["Two nearby atoms of unlike elements, from among Cd, Cu and Ge, were exchanged in a supercell of 64 atoms that repeats every 11.5 Å, and all atoms were relaxed in the fixed cell.", "Only the neutral defect was calculated, though in a crystal with a gap a charged one may cost less.", "The remaining notes are on the crystal's structure and ground state.", "r²SCAN puts Cu's and Ag's filled d levels too high, so such a compound's gap is typically 0.6 to 1.1 eV too narrow, and can close."], "caution": "The crystal's structure or ground state is in some doubt; see the notes after the results.", "structure": {"cell": {"a": 5.773, "c": 11.081}, "sites": [["Cu", "4d", 0, 0.5, 0.25], ["Cd", "2a", 0, 0, 0], ["Ge", "2b", 0, 0, 0.5], ["Se", "8i", 0.2307, 0.2307, 0.3648]], "relaxed_in": "r²SCAN", "starting_structure": "a calculated one from the Materials Project"}, "values": {"energy_to_exchange_two_nearby_atoms_eV": 0.3}, "ground_state": {"method": "r²SCAN", "program": "dft", "energy_above_hull_meV_per_atom": 3, "magnetic_order": "none"}, "notes_on_the_results": {"notes": ["The cheapest pair is Cd–Cu (4.00 Å), whose exchange takes 0.30 eV.", "The mean distance to the atoms that were nearest to each site goes from 2.66 to 2.45 Å with Cu on Cd's site (4 Se) and from 2.41 to 2.63 Å with Cd on Cu's site (4 Se).", "The crystal's gap in r²SCAN is 0.16 eV, and the swap leaves no level deep in it, and no free electrons or holes.", "A learned potential (PET-OMat) gave DFT its first guess, and found no other low minimum by pushing the atoms around this pair, leaving aside any in which it goes back. Further pairs were relaxed only with that potential, which puts Cd–Ge (4.08 Å) and Cu–Ge (4.00 Å) higher, though it can misrank them.", "The remaining notes are on the crystal's structure and ground state.", "Learned potentials relaxed some other structures of this formula and put them higher, and DFT didn't calculate them, so one may still be lower."]}, "run_times": {"this_property": ["The learned potential PET-OMat, relaxations of a supercell with an antisite pair (64 atoms, 3 defect positions): 33 s on 16 vCPUs (Intel Xeon).", "r²SCAN relaxation in a fixed cell, 2 runs (64 atoms, 9 k-points): 72 s (5 steps) and 3.8 min (4 steps) on 16 vCPUs.", "r²SCAN single point, 3 runs (64 atoms): from 1.7 min (9 k-points, spin-polarised) to 2.8 min (32 k-points) on 16 vCPUs (AMD EPYC), summing to 6.7 min.", "r²SCAN single point (8 atoms, 72 k-points): 10 s on 4 vCPUs (AMD EPYC).", "Together these used 3.3 vCPU-hours.", "Its runs, timed or not, include those on the perfect crystal."]}}